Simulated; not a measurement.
{"formula": "Ba3Cu2PuO9", "space_group": "C2/m", "property": "altermagnetism and spin splitting", "method": {"name": "r²SCAN+U (U = 3 eV on Cu)", "program": "dft", "known_error": "Its classing of a given order agreed with a second analysis for all 137 antiferromagnets in our tests, so it is as sure as the calculated order and structure."}, "notes": ["These values belong to the calculated collinear order, which may well not be the real one, and another order would have others.", "In the calculated order, spins are opposed in all of the Cu–Cu pairs at 3.90 Å and in none of the Cu–Pu pairs at 4.08 Å. The real crystal's pattern can be another.", "The values leave out spin–orbit coupling.", "The remaining notes are on the crystal's structure and ground state.", "A partly filled 5f shell has several states in r²SCAN, and a calculation can end in one that is up to 0.1 eV per atom above the lowest, with another gap and another ranking of the magnetic orders. An order of the 5f electrons can distort a crystal far more here than it really does: in our tests it strained a cubic one by 3.5%.", "The moments on plutonium are the spins alone, without the orbital moment, which opposes the spin and is usually as large or larger. The real moments on plutonium, and their order, may be quite different, or they may vanish.", "r²SCAN puts the filled 5f levels of plutonium too high and the empty ones too low, so the real gap may be much wider than r²SCAN's, as it was by 1.5 to 2 eV in our tests of three dioxides.", "r²SCAN+U can choose the wrong magnetic order, or give one to a crystal that really has none."], "caution": "The crystal's structure or ground state is in some doubt; see the notes after the results.", "structure": {"cell": {"a": 10.239, "b": 5.645, "c": 7.241, "beta": 93.84}, "sites": [["Ba", "2a", 0, 0, 0], ["Ba", "4i", 0.3306, 0, 0.6978], ["Cu", "4i", 0.3368, 0, 0.1485], ["Pu", "2c", 0, 0, 0.5], ["O", "2b", 0, 0.5, 0], ["O", "4e", 0.25, 0.25, 0], ["O", "4i", 0.1534, 0, 0.3541], ["O", "8j", 0.0835, 0.2517, 0.6693]], "relaxed_in": "r²SCAN+U (U = 3 eV on Cu)", "starting_structure": "a calculated one from the Alexandria database"}, "values": {"is_altermagnet": false, "largest_spin_moment_within_a_sphere_μB": 1.26}, "ground_state": {"method": "r²SCAN+U", "program": "dft", "energy_above_hull_meV_per_atom": 25, "magnetic_order": "antiferromagnetic", "kind_of_order_is_decided_in_this_method": false}, "notes_on_the_results": {"notes": ["It isn't an altermagnet, since a translation takes one spin's atoms to the other's, which makes the two spins' bands the same at every k-point. None of the orders that were searched is one.", "The remaining notes are on the crystal's structure and ground state.", "The crystal's relaxation began in space group P-3m1 with 15 atoms in the primitive cell, and didn't keep that symmetry.", "The magnetic order is undecided, since the states that were compared may fill their orbitals differently."]}}